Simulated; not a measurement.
{"formula": "Ca2Tl2N", "space_group": "P-3m1", "property": "optical response and colour of a metal", "method": {"name": "r²SCAN", "program": "dft", "known_error": "In our tests on 21 metals, its reflectance near 633 nm missed the measured one by 4 percentage points in the median, but by 19 to 28 in copper, TiN and AuAl₂, and in an earlier test by 38 in VN."}, "notes": ["The spectrum is that of independent particles, without local fields or spin–orbit coupling. The free electrons' damping isn't calculated, but taken as 0.1 eV. The transitions between bands are smeared by 0.1 eV, and their lifetimes, which would smooth peaks and dips, are left out.", "The lowest plasmon is taken as the first energy at which ε₁ rises through zero with an ε₂ under 2, or under 5 if that zero is sharp. The strongest peak of energy loss can lie far higher. Over 8 eV ε₁ often grazes zero, so the plasmon can be many eV wide, and another zero could have counted. Its energy hasn't been tested against measurement."], "values": {"unscreened_plasma_energy_of_free_electrons_eV": 3.48, "least_unscreened_plasma_energy_over_polarisations_eV": 0.32, "polarisation_of_plasmon_and_onset": "across c", "lowest_plasmon_eV": 10.69, "interband_onset_eV": null, "reflectance_percent": {"450 nm": 58, "550 nm": 61, "633 nm": 58, "650 nm": 60}, "permittivity_at_633_nm": {"ε1": 2.2, "ε2": 11}, "dip_in_reflectance": {"wavelength_nm": 600, "reflectance_percent": 55}, "interband_ε2": {"0.5 eV": 17, "0.75 eV": 16, "1 eV": 16, "1.25 eV": 14, "1.5 eV": 20, "2 eV": 12, "3 eV": 19, "5 eV": 3.0}, "colour_CIELAB": {"L*": 81, "a*": -4, "b*": 1, "C*": 4}, "sunlight_absorbed_by_an_opaque_piece_percent": 42, "daylight_through_a_10_nm_film_percent": 25, "width_of_hyperbolic_range_eV": 0.38, "absorption_of_a_small_sphere_in_water_um2_per_um3": {"400 to 700 nm": 19, "700 to 1350 nm": 4.0}, "mean_interband_ε2_from_800_to_2500_nm": 16}, "structure": {"cell": {"a": 3.561, "c": 10.757}, "sites": [["Ca", "2d", "1/3", "2/3", 0.1158], ["Tl", "2d", "1/3", "2/3", 0.6219], ["N", "1a", 0, 0, 0]], "relaxed_in": "r²SCAN", "starting_structure": "a calculated one from the Alexandria database"}, "ground_state": {"method": "r²SCAN", "program": "dft", "energy_above_hull_meV_per_atom": 0, "magnetic_order": "none"}, "notes_on_the_results": {"notes": ["A reflectance is a flat surface's at normal incidence, and the colour is that of its mirror reflection in daylight. They and ε are means over polarisations. The film is free-standing, and the sunlight is AM1.5G. The sphere is far smaller than the wavelength, and a value for a range is a mean over photon energy. The dip is the lowest clear local minimum from 390 to 750 nm, and its place is only rough.", "The crystal is so anisotropic that the film is calculated from the whole tensor of ε, and not from its mean. The film's value is the daylight that passes through flat grains which are much wider than the wavelength, averaged over all their orientations, for unpolarised light that falls face on. A single crystal 10 nm thick would pass 22 to 32%, depending on its orientation. A film whose grains are far smaller than its thickness would pass 25%, by Bruggeman's effective medium. We haven't tested either model of the grains against a measured film, and grains of a size between them can give a value outside both.", "The free electrons' plasma energy is 3.48 eV (4.3 across c and 0.3 along c). The plasmon is given for light polarised across c, where the crystal conducts best. That polarisation's ε₁ first rises through zero at 1.34 eV, but with an ε₂ of 21 that is too damped to count as a plasmon. The lowest zero that is sharp, or has little loss, is the plasmon at 10.69 eV. By axis, the lowest plasmons are: none under 8 eV (a zero at 1.34 eV is too damped) across c and 7.63 eV (a zero at 5.90 eV is too damped) along c.", "Up to 8 eV, the mean ε₂ of the transitions between bands has local peaks of 21 at 1.6 eV, 21 at 2.8 eV and 3.2 at 6.1 eV. For light polarised across c, the ε₂ of the transitions between bands is already over 1 at 0.3 eV, the lowest energy that is looked at, so no onset is given. A clear window, in which it stays under 1 just above the plasmon, is looked for only where the plasmon lies under 5 eV.", "At 633 nm, by axis, ε is −9.1 + 12i across c and 25 + 9.5i along c. Depending on the polarisation, it reflects 64% across c and 46% along c, a contrast of 18 points.", "The absorption of a small sphere of it in water has no strong, clear peak between 0.5 and 5 eV, but rises to 124 μm² per μm³ by 5 eV. The sphere's plasmon needs ε₁ near −3.5 and a small ε₂.", "From 0.3 eV, the lowest energy that is looked at, to 0.68 eV the crystal is hyperbolic: ε₁ is negative for one polarisation and positive for another, and in both larger in size than ε₂. The loss matters least at 0.48 eV, where ε is −83 + 42i across c and 15 + 1.2i along c. Its upper end is set by the negative ε₁, and just beyond it ε is −24 + 26i across c."]}, "run_times": {"this_property": ["r²SCAN single point with independent-particle optics (5 atoms, 576 k-points, 71 bands, k·p interpolation between the k-points): 66 s on 4 vCPUs (Intel Xeon)."]}}